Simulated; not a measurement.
{"formula": "Ca3AsCl3", "space_group": "Pm-3m", "property": "electric field gradients and quadrupole couplings", "method": {"name": "r²SCAN+rVV10", "program": "dft", "known_error": "In our tests on 74 crystals, 83 quadrupole couplings of various elements lay typically 10% from the measured ones, and within 25% four times in five, though small ones can be far off."}, "notes": ["The gradients are for atoms at rest. Vzz is the tensor's principal value of largest size. A coupling is the size of eQVzz/h, for the isotope's tabulated quadrupole moment Q (Stone, IAEA, INDC(NDS)-0833, 2021).", "The remaining notes are on the crystal's structure and ground state.", "The gap in r²SCAN+rVV10 is typically 20 to 30% too narrow, by our tests."], "structure": {"cell": {"a": 5.716}, "sites": [["Ca", "3c", 0, 0.5, 0.5], ["As", "1b", 0.5, 0.5, 0.5], ["Cl", "3d", 0.5, 0, 0]], "relaxed_in": "r²SCAN+rVV10", "starting_structure": "a calculated one from the Materials Project"}, "values": {"sites": {"Ca": {"Vzz_1e21_V_per_m2": -5.04, "asymmetry": 0.0, "isotope": "43Ca", "quadrupole_coupling_size_MHz": 4.98, "highest_NQR_line_MHz": 1.07}, "As": {"Vzz_1e21_V_per_m2": 0.0}, "Cl": {"Vzz_1e21_V_per_m2": -5.07, "asymmetry": 0.0, "Vzz_axis": "along ⟨100⟩", "isotope": "35Cl", "quadrupole_coupling_size_MHz": 10.0, "highest_NQR_line_MHz": 5.01}}}, "ground_state": {"method": "r²SCAN+rVV10", "program": "dft", "energy_above_hull_meV_per_atom": 0, "magnetic_order": "none"}, "notes_on_the_results": {"notes": ["Among the atoms of Cl, Vzz lies along 3 different directions.", "By Löwdin's projections, Cl's p orbital along the axis of Vzz holds 1.90 electrons, and the two across it 1.82 each on average. These counts move charge from anions to cations, so they compare only between sites with like neighbours, and to about 0.03 electron. In our tests an imbalance of under 0.2 electron followed the gradient poorly."]}, "run_times": {"this_property": ["r²SCAN+rVV10 single point with electric field gradients (7 atoms, 256 k-points): 6 s on 4 vCPUs (AMD EPYC).", "r²SCAN+rVV10 single point (7 atoms, 256 k-points): 11 s on 4 vCPUs (Intel Xeon).", "Together these used 68 vCPU-seconds."]}}